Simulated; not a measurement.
{"formula": "Mo2SeS3", "space_group": "P3m1", "property": "point defect", "of": {"defect": "Mo vacancy", "site": ["Mo", "1b", "1/3", "2/3", 0.4899]}, "method": {"name": "r²SCAN+rVV10 supercell at one k-point, searched from several starting structures in PBEsol, corrected for its size, and set against HSE06's band edges", "program": "VASP 6.6.1, with our DFT code for the band edges and the permittivity, and pydefect 0.10.1 for the correction", "known_error": "This sort of defect wasn't checked systematically, but donors' levels deeper than 0.1 eV were 0.4 eV from measured ones on average, and anion vacancies' 0.6 eV; formation energies were 0.5 eV off for Schottky and Frenkel pairs, nearly all in halides, and a like calculation of neutral oxygen vacancies was 0.8 eV off."}, "notes": ["Charges from +2 to −4 were calculated, in a supercell of 54 atoms whose images lie 9.6 Å apart. There, at one mean-value k-point, away from Γ, VASP relaxed 48 defect structures with PBEsol, and then, with r²SCAN+rVV10, the best at each charge that the defect held. A relaxation stops, often at its first step in the second functional, once it is predicted to gain under 4 meV more in the first or 8 meV in the second, and that gain is counted. One that runs out of steps may have up to 50 meV left. The size correction (after Kumagai and Oba) uses a static permittivity of 6.1 to 15.4 by axis. Of two sites it is on the one that is lowest at a charge of −4, by 0.12 eV in PBEsol. Its other charges were started only there, and on another site its levels may differ."], "caution": "Some of these results are doubtful; see the notes after them.", "values": {"host_band_gap_eV": 1.17, "stable_charges": [1, 0, -1, -2], "transition_levels": [{"charges": "+1/0", "above_valence_band_eV": 0.05, "below_conduction_band_eV": 1.12}, {"charges": "0/-1", "above_valence_band_eV": 0.57, "below_conduction_band_eV": 0.6}, {"charges": "-1/-2", "above_valence_band_eV": 1.05, "below_conduction_band_eV": 0.12}], "formation_energy_with_fermi_level_at_valence_band_top_eV": {"+1": 4.15, "0": 4.2, "-1": 4.77, "-2": 5.82, "-3": 7.19, "-4": 8.58}, "formation_energy_with_fermi_level_in_mid_gap_eV": 4.19, "growth_for_these_energies": {"favours_the_defect": "most", "chemical_potentials_from_elements_at_0_K_eV": {"Mo": -2.27}, "in_equilibrium_with": ["the phases into which the crystal would decompose, in its place", "elemental Se", "solid MoS₂ from the Materials Project", "solid Mo₃Se₄S₂ from our own calculations"]}, "opposite_growth": {"chemical_potentials_from_elements_at_0_K_eV": {"Mo": 0.0}, "in_equilibrium_with": ["the phases into which the crystal would decompose, in its place", "elemental Mo"], "adds_to_formation_energy_eV": 2.27}, "unpaired_electrons": {"+1": 1, "0": null, "-1": null, "-2": null}, "capture_of_a_carrier": {"charge_before": 0, "captures": "electron", "zero_phonon_line_eV": 0.6, "relaxation_energy_eV": 0.08, "mean_phonon_energy_meV": 23, "huang_rhys_factor": 3.6, "classical_barrier_to_nonradiative_capture_eV": 0.81, "emission_peak_if_radiative_eV": 0.52, "emission_width_at_300_K_eV": 0.16}}, "structure": {"cell": {"a": 3.205, "c": 12.595}, "sites": [["Mo", "1a", 0, 0, 0], ["Mo", "1b", "1/3", "2/3", 0.4899], ["Se", "1a", 0, 0, 0.6252], ["S", "1a", 0, 0, 0.3682], ["S", "1b", "1/3", "2/3", 0.1228], ["S", "1b", "1/3", "2/3", 0.8773]], "relaxed_in": "r²SCAN+rVV10", "starting_structure": "a calculated one from the Materials Project"}, "ground_state": {"method": "r²SCAN+rVV10", "program": "our DFT code", "energy_above_hull_meV_per_atom": 7, "magnetic_order": "none"}, "notes_on_the_results": {"notes": ["Aligned by the mean electrostatic potential, HSE06's valence-band top lies 0.26 eV below r²SCAN+rVV10's, and its conduction-band bottom 0.08 eV above r²SCAN+rVV10's, whose gap is 0.83 eV with the supercell's settings. Unless it is said below, a deep level stays put while those edges move, so its depth changes by that edge's shift.", "At a charge of −2, with two unpaired electrons and 70% of the atoms' spin on four Mo, its 3 nearest S (at first 2.40 Å away) move by up to 0.2 Å outwards and 0.1 Å inwards, and its 3 nearest Se (at first 2.52 Å away) move by up to 0.1 Å outwards and 0.3 Å inwards. At a charge of −1, with three unpaired electrons and 73% of the atoms' spin on four Mo, one Se and one S, its 3 nearest S (at first 2.40 Å away) move by up to 0.1 Å outwards and 0.1 Å inwards, and its 3 nearest Se (at first 2.52 Å away) move about 0.1 Å inwards. At a charge of 0, with two unpaired electrons and 67% of the atoms' spin on two Mo, two S and one Se, its 3 nearest S (at first 2.40 Å away) move by under 0.05 Å on average, and its 3 nearest Se (at first 2.52 Å away) move by up to 0.1 Å outwards and 0.3 Å inwards. At a charge of +1, with one unpaired electron and 35% of the atoms' spin on one S, its 3 nearest S (at first 2.40 Å away) move by under 0.05 Å on average, and its 3 nearest Se (at first 2.52 Å away) move by up to 0.1 Å outwards and 0.3 Å inwards.", "These energies put the crystal 7 meV per atom above its competing phases of other formulas, which is within the functional's error, so it is taken as level with them, which narrows the chemical potentials' range or fixes them.", "At a charge of 0 the defect can capture an electron from the conduction-band bottom, which frees 0.60 eV. The atoms then move, by 2.2 amu^½ Å in mass-weighted distance, and give 0.08 eV to phonons, so the emission peaks at 0.52 eV. By the forces that set off that motion, the phonons' mean energy is 23 meV, and so the Huang–Rhys factor is 3.6. That makes the band 0.10 eV wide at half its height in the cold, and 0.16 eV at 300 K. The two states' parabolas cross 0.81 eV up, which is the classical barrier to capture without light. Any error in HSE06's gap passes into these energies. Stiff modes rule the phonons' mean energy, so the Huang–Rhys factor is a lower bound. In our tests in GaN, this method's emission peaks were 0.15 to 0.9 eV too low.", "At a charge of −2 or above, the vacancy's holes can bond the anions around it in many ways. So further starting structures brought those anions together, or moved one towards the empty site. The most promising new structures, if any, were also relaxed in r²SCAN+rVV10, and count where it finds them clearly lower. A still lower one isn't ruled out. The spin isn't settled, since with no unpaired electrons the charge of 0 lies only about 0.06 eV higher than with two; and with one unpaired electron the charge of −1 lies only about 0.05 eV higher than with three; and with no unpaired electrons the charge of −2 lies only about 0.03 eV higher than with two. That near the conduction-band bottom, and at so high a charge, (−1/−2) may not lie in the gap at all, given the error of the correction for the cell's size.", "These numbers aren't settled, and are only for information. With the Fermi level at the valence-band top, the formation energy came out at 4.93 eV at a charge of +2.", "The size correction reaches 2.3 eV, so the energy at a charge of −3 and −4 is less sure. The level (+1/0) lies inside r²SCAN's own valence band, and would leave the gap if it moved with that edge to HSE06's. The level (+1/0) lies so near the valence-band top that the charge +1 may not be stable. Each charge's spin was chosen at a k-point that splits degenerate levels, and in PBEsol unless another came close there, so a higher one may be the true one.", "The remaining notes are on the crystal's structure and ground state.", "An estimate puts this formula's other structure higher. It rests on a stored DFT result in our DFT code's r²SCAN, shifted by a fit to the scale of our DFT code's r²SCAN+rVV10. Only the shift depends on a structure that a learned potential relaxed.", "At its size, the gap in r²SCAN+rVV10 is typically 20 to 40% too narrow, by our tests, and can be under half the real one."]}, "run_times": {"this_property": ["Our DFT code, r²SCAN single point, 2 runs (6 atoms): 5 s (98 k-points) and 9 s (432 k-points) on 4 vCPUs (Intel Xeon).", "Our DFT code, r²SCAN single point with band energies, 3 runs (6 atoms, 225 k-points): from 6 s (bands at 4 k-points) to 17 s (bands at 179 k-points) on 4 vCPUs, summing to 31 s.", "Our DFT code, HSE06 single point with band energies (6 atoms, 225 k-points, bands at 2 k-points): 55 s on 16 vCPUs (AMD EPYC).", "Our DFT code, HSE06 single point (6 atoms, 225 k-points): 40 s on 16 vCPUs (AMD EPYC).", "Our DFT code, r²SCAN DFPT Γ-point phonons, permittivity and Born charges with their ground state (6 atoms, 225 k-points, further k-points of its own for the field's response): 19 s on 16 vCPUs (AMD EPYC).", "pydefect, finite-size charge corrections, 48 runs: 2 to 4 s each on 4 vCPUs, summing to 1.8 min.", "Its runs, timed or not, include those on the perfect crystal, and any on an element, but not those behind its hull of competing phases."]}}